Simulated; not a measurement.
{"formula": "OsTe2", "space_group": "Pa-3", "property": "the gap in a hybrid that is tuned to an exact condition in this crystal", "method": {"name": "an optimally tuned hybrid, starting from the crystal as relaxed in HSE06", "program": "Our DFT code; Quantum ESPRESSO 7.5 and the patched development version 8.0dev_s227 for the tuning; Wannier90 4.0.3", "run_in": "an optimally tuned hybrid", "in_general": "It is a PBE-based variant of Wing et al.'s hybrid (arXiv:2012.03278). Exact exchange has a share 1/ε∞ at long range. At short range it is tuned until removing an electron from a valence Wannier function costs its level's depth. Elements beyond Ni bring spin–orbit coupling. On 16 simple solids' measured cells, ours missed measured gaps by 0.13 eV on average, 0.4 at worst, allowing for omitted zero-point motion. Quantum ESPRESSO gives the energies, Wannier90 the function, pydefect the images' term and our DFT code the bands. Our own scripts find the share and the function's level and spread, and take spin–orbit coupling and off-mesh edges from a simpler hybrid."}, "notes": ["None of the solids behind this hybrid's stated error has an element beyond Ba, so its error here may be larger."], "values": {"band_gap_by_the_optimally_tuned_hybrid_in_eV": null, "excess_of_the_least_direct_gap_over_the_band_gap_by_the_optimally_tuned_hybrid_in_eV": null, "tuned_share_of_exact_exchange_at_short_range_in_%": 6.7, "spread_of_the_Wannier_function_that_it's_tuned_on_in_Å²": 2.79}, "structure": {"cell": {"a": 6.398}, "sites": [["Os", "4a", 0, 0, 0], ["Te", "8c", 0.374, 0.374, 0.374]], "relaxed_in": "HSE06", "starting_structure": "a measured one from the Crystallography Open Database"}, "notes_on_the_results": {"notes": ["The crystal as relaxed in HSE06 was calculated, with no atom moved, in a hybrid based on PBE whose share of exact exchange changes smoothly with the distance between electrons, from one value to another, and is half-way at 1.3 Å. That distance, set by a range parameter of 0.2 per bohr, is held fixed. Quantum ESPRESSO and Wannier90 tuned the share, and our DFT code gave the bands.", "At long range the share is 6.1%, the inverse of the electronic permittivity, which by perturbation theory in r²SCAN is 16.3.", "The share at short range was tuned on a Wannier function of the topmost isolated valence bands (8 per formula unit). Of the functions nearest to Os, which make up 61% of the levels near the valence top, it had the highest mean level in a first trial. Its centre is at Os, and its spread is 2.79 Å². The functions nearest to Te make up 39%, and tuning on one of them could move the gap by a few tenths of an eV or more. The functions were made from r²SCAN's bands, with a GGA's pseudopotentials, remade without their model core charges. The share is tuned on the valence bands above a separation of 0.5 eV, and with another choice of bands the share, and so the gap, may be appreciably different.", "In exact theory, taking an electron out of the highest filled level costs just that level's depth. A solid's bands are too spread out to show whether a hybrid obeys this, so it is asked of the function. In a cell of 48 atoms, with 0.13 eV added for the hole's periodic images, taking the electron out cost 0.09 eV more than the depth at a share of 3%, and 0.38 eV less than the depth at a share of 22%. A straight line through those gives the tuned share, 6.7%. An error of a tenth in the images' term would move that by 0.5 points.", "Band gap in the tuned hybrid, without spin–orbit coupling: 0.24 eV, indirect, from a point near k = (0.36, 0, 0) to Γ. The least direct gap is 0.43 eV, at Γ. Here k is in the reciprocal axes of the conventional cell.", "The gap with the coupling isn't given. The coupling leaves r²SCAN with little or no gap, so this calculation can't rule out that it inverts the bands, which this hybrid would misjudge.", "With no exact exchange and no spin–orbit coupling, r²SCAN gives this structure a gap of 0.11 eV."]}, "run_times": {"this_calculation": ["Our DFT code, r²SCAN single point, 2 runs (12 atoms): 5 s (32 k-points) and 8 s (128 k-points) on 4 vCPUs (AMD EPYC).", "Our DFT code, r²SCAN single point with band energies (12 atoms, 5×5×5 k-mesh, bands at 36 k-points): 17 s on 4 vCPUs (AMD EPYC).", "Our DFT code, r²SCAN DFPT permittivity and Born charges with their ground state (12 atoms, 128 k-points, 686-point k-mesh for the density and further k-points of its own for the field's response): 41 s on 16 vCPUs (AMD EPYC).", "pydefect, image-charge correction: 3 s on 4 vCPUs (AMD EPYC).", "Our DFT code, PBE-based global hybrid single point, 2 runs (12 atoms, 54 k-points): 55 s to 1.7 min each on 16 vCPUs (Intel Xeon).", "Our DFT code, PBE-based global hybrid single point with band energies, 2 runs (12 atoms, 54 k-points): 68 s (bands at 1 k-point) and 92 s (bands at 2 k-points) on 16 vCPUs (Intel Xeon).", "Our DFT code, range-separated hybrid single point (12 atoms, 54 k-points): 34 s on 16 vCPUs (Intel Xeon).", "Our DFT code, r²SCAN+SOC single point with band energies (12 atoms, 54 k-points, with a search for the band edges over many further k-points): 90 s on 4 vCPUs (Intel Xeon)."]}}